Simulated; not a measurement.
{"series": "Films of Cd3In (space group Pm-3m) with diffuse faces", "what_changes": "the face and the current's direction", "about": "These values are gathered from the members' own records, and the series may have further members that aren't given here. A pair of members is compared in the methods that have both. The methods disagree on it if two put it in opposite orders, each by more than any stated margin, and it's otherwise too close to tell if one is within that margin. Signs are counted likewise. A percentage is null where the mean size is within the margin. Agreement between methods doesn't show that they're right.", "quantities": [{"quantity": "the resistivity at 10 nm and 295 K, in µΩ cm", "methods_and_checks": ["Plane-wave PAW DFT, on perfect crystals, each at its functional's own 0 K lattice. Each film or square line is a flawless single crystal at 295 K, with the bulk's bands, and with walls that are assumed to scatter every electron diffusely. Grain boundaries, liners, surface states and confinement are left out, so the narrowest widths only show that model's limit. It's solved in the relaxation-time approximation, in which each state takes the transport time of the nearest patch of the Fermi surface in the bulk's full Boltzmann solution for scattering by phonons. A mean is over 192 evenly spread orientations, as for long grains in series. This model passed its lab check on elemental metals' films. With diffuse faces the main method differed from 16 measured rises in resistivity of thin single-crystal films, of 6 elemental metals and nearly all from one laboratory, by 39% on average (12 too low), where our limit for passing is 50%, and gave about half of the one magnet's. It differed from 12 less certain values by a factor of 1.5 on average. An earlier study of this model missed a stricter limit on more films. Lines are unchecked. No compound has a firm check. The indices count a conventional cell whose a, b and c are 4.50, 4.50 and 4.50 Å. In r²SCAN with spin–orbit coupling the program warned that its phonons hadn't converged with their meshes. Its lattice has imaginary harmonic phonons at 295 K in r²SCAN and r²SCAN with spin–orbit coupling, of up to 0.46i meV. Whether the real crystal keeps this structure wasn't calculated."], "members": [{"member": "(001), with the current along [100]", "PBEsol": 12.1, "RPBE": 19.0}, {"member": "(001), with the current at right angles to [100]", "PBEsol": 12.1, "RPBE": 19.0}, {"member": "(110), with the current along [001]", "PBEsol": 12.0, "RPBE": 18.8}, {"member": "(110), with the current at right angles to [001]", "PBEsol": 11.7, "RPBE": 18.6}, {"member": "(111), with the current along [10-1]", "PBEsol": 11.6, "RPBE": 18.6}, {"member": "(111), with the current at right angles to [10-1]", "PBEsol": 11.6, "RPBE": 18.6}], "agreement": {"margin": 0.1, "RPBE against PBEsol": {"on_each_member's_sign": {"agree": 6, "disagree": 0}, "on_each_pair's_order": {"agree": 9, "disagree": 0, "too_close_to_tell": 6}, "mean_difference": 6.92, "mean_absolute_difference_as_percent_of_the_mean_size": 58.4, "mean_absolute_difference_in_changes_between_members_as_percent_of_their_mean_size": 30.2}}}]}